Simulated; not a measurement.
{"material": "amorphous GeSiO₄ on Si", "family": "amorphous insulators on silicon, germanium and other cubic channels", "design": {"channel": "Si", "host": "Ge", "guest": "Si", "share": 0.5, "nitrogen": 0}, "what": "one periodic stack of amorphous GeSiO₄ and Si(001), with two interfaces", "formula": "Ge21O100Si109", "method": "A stack is periodic, with two abrupt interfaces on Si(001), and has no native oxide, interlayer, hydrogen or fixed charge. The insulator has just enough extra anions to take the electrons of the faces' cut bonds. The insulator was melted and quenched between the faces by the learned potential PET-MAD, with every mass set to 25 u, under restraints that keep the channel whole, its back bonds free of anions, the anions apart and the film unpolarised. Then r²SCAN relaxed it for up to about eight steps at one k-point, with the channel's inner planes held, and lined up the two sides by the potentials at their atoms. The insulator's edges are medians over 6 cells of the glass alone, which PET-MAD quenched and r²SCAN relaxed. They are from PBE0 with 1/ε∞ of exact exchange, in one snapshot of PET-MAD's zero-point and 300 K vibrations. The channel's edges are HSE06's at r²SCAN's lattice, with the valence edge raised as spin–orbit coupling raises r²SCAN's. The code is our DFT code, but for the channel's lattice and spin–orbit shift and the glass's ε∞, which are VASP's.", "check_against_measurements": {"summary": "This method failed its check, against internal photoemission from one group on 12 channels and photoemission from seven groups on silicon. Between channels, a change in the insulator's conduction edge over the channel's valence edge was 0.68 eV off (root mean square), where 0.5 was allowed and predicting no change gives 0.70. A change of insulator was 0.69 eV off for electrons, against 0.64, and 0.87 for holes, against 0.92. Without silica, both were about twice as far off as predicting no change. Against internal photoemission, the conduction edges of insulators other than silica lay 0.5 eV too low on silicon, on average, and 0.5 eV too high on germanium. Barriers for holes were 0.7 eV too high on average, and Al₂O₃'s and HfO₂'s on silicon 0.9 to 2.3 eV too high. Nine of the alloy channels weren't compared, SiGe among them. The channel's gap, which the barrier for electrons subtracts, is unchecked, as are the density, the permittivity and the bonds.", "properties": {}}, "caveats": ["The potential feels no long-range field, and it sets where the ions near the interface end up, and so the interface's dipole. Melting eight pairs again in r²SCAN moved their mean barriers by up to 0.7 eV, and the standard errors leave that out.", "A stack has a gap if r²SCAN gives it over 0.3 eV at its one k-point. The others are averaged in, and the mean is unsound if they are the majority.", "By our own rule, a cell is partly crystallised if its cations' strongest Bragg peak is over half a perfect crystal's. Glassy ones have 0.15 to 0.4 of it, and some lie between.", "The hybrid's gaps of these glasses can miss those of real films by about 2 eV either way. Silica's is 9.9 eV against a measured 8.9 (Afanas'ev and Stesmans, 2000)."], "against_photoemission": "This very pair wasn't compared. In the check's Si₀.₆Hf₀.₄O₂ on Si, the insulator's conduction edge over the channel's valence edge is 0.28 eV above one group's measured value, and the barrier for holes is 1.22 eV above one group's measured value. In the check's SiO₂ on Si, the insulator's conduction edge over the channel's valence edge is 0.11 eV below the median of 3 series of measurements (whose values span 0.2 eV), and the barrier for holes is 1.13 eV above the median of 5 series of measurements (whose values span 0.5 eV). This design may miss by another amount.", "this_stack": {"electron_barrier_ev": null, "hole_barrier_ev": null, "r2scan_gap_at_one_k_point_ev": 0.148}, "mean_of_all_stacks": {"electron_barrier_ev": null, "hole_barrier_ev": null, "percent_with_a_gap": 0.0}, "partly_crystallised": false, "strongest_bragg_peak_of_the_cations": 0.164, "mean_atom_of_the_channel_faces": {"bonds_to_insulator_anions": 2.375, "bonds_to_insulator_cations": 0.0, "bonds_along_the_face": 0.0, "share_with_under_four_bonds": 0.0}, "largest_force_left_ev_angstrom": 1.068, "quench_ps": 13.8, "structure_from_learned_potential": {"lattice_angstrom": [[10.88, 0.0, 0.0], [0.0, 10.88, 0.0], [0.0, 0.0, 33.717]], "sites_fractional": [["Si", 0.0368, 0.9724, 0.3984], ["Si", 0.1994, 0.2172, 0.4002], ["Si", 0.9624, 0.4666, 0.4011], ["Si", 0.3133, 0.7842, 0.4518], ["Si", 0.4668, 0.981, 0.4018], ["Si", 0.787, 0.235, 0.4036], ["Si", 0.4777, 0.5966, 0.4258], ["Si", 0.7335, 0.7318, 0.4121], ["Si", 0.1105, 0.3698, 0.3603], ["Si", 0.3618, 0.1226, 0.3628], ["Si", 0.1591, 0.8298, 0.3596], ["Si", 0.3471, 0.6506, 0.364], ["Si", 0.6431, 0.343, 0.3615], ["Si", 0.888, 0.0974, 0.3609], ["Si", 0.6151, 0.8686, 0.3631], ["Si", 0.8609, 0.6217, 0.3635], ["Si", 0.9932, 0.2412, 0.3206], ["Si", 0.2458, 0.9924, 0.3217], ["Si", 0.9968, 0.7408, 0.3232], ["Si", 0.2469, 0.4989, 0.3244], ["Si", 0.4944, 0.2448, 0.3238], ["Si", 0.7422, 0.9927, 0.3231], ["Si", 0.4932, 0.7464, 0.3223], ["Si", 0.7426, 0.4935, 0.3233], ["Si", 0.125, 0.125, 0.2823], ["Si", 0.375, 0.375, 0.2823], ["Si", 0.125, 0.625, 0.2823], ["Si", 0.375, 0.875, 0.2823], ["Si", 0.625, 0.125, 0.2823], ["Si", 0.875, 0.375, 0.2823], ["Si", 0.625, 0.625, 0.2823], ["Si", 0.875, 0.875, 0.2823], ["Si", 0.0, 0.0, 0.242], ["Si", 0.25, 0.25, 0.242], ["Si", 0.0, 0.5, 0.242], ["Si", 0.25, 0.75, 0.242], ["Si", 0.5, 0.0, 0.242], ["Si", 0.75, 0.25, 0.242], ["Si", 0.5, 0.5, 0.242], ["Si", 0.75, 0.75, 0.242], ["Si", 0.125, 0.375, 0.2017], ["Si", 0.375, 0.125, 0.2017], ["Si", 0.125, 0.875, 0.2017], ["Si", 0.375, 0.625, 0.2017], ["Si", 0.625, 0.375, 0.2017], ["Si", 0.875, 0.125, 0.2017], ["Si", 0.625, 0.875, 0.2017], ["Si", 0.875, 0.625, 0.2017], ["Si", 0.0, 0.25, 0.1613], ["Si", 0.25, 0.0, 0.1613], ["Si", 0.0, 0.75, 0.1613], ["Si", 0.25, 0.5, 0.1613], ["Si", 0.5, 0.25, 0.1613], ["Si", 0.75, 0.0, 0.1613], ["Si", 0.5, 0.75, 0.1613], ["Si", 0.75, 0.5, 0.1613], ["Si", 0.125, 0.125, 0.121], ["Si", 0.375, 0.375, 0.121], ["Si", 0.125, 0.625, 0.121], ["Si", 0.375, 0.875, 0.121], ["Si", 0.625, 0.125, 0.121], ["Si", 0.875, 0.375, 0.121], ["Si", 0.625, 0.625, 0.121], ["Si", 0.875, 0.875, 0.121], ["Si", 0.0031, 0.995, 0.0818], ["Si", 0.2551, 0.2499, 0.0805], ["Si", 0.005, 0.502, 0.0779], ["Si", 0.2566, 0.7486, 0.081], ["Si", 0.498, 0.0001, 0.0785], ["Si", 0.7542, 0.2453, 0.082], ["Si", 0.5005, 0.4995, 0.0807], ["Si", 0.7517, 0.7451, 0.0813], ["Si", 0.1393, 0.3782, 0.0392], ["Si", 0.3818, 0.1349, 0.037], ["Si", 0.1459, 0.886, 0.0416], ["Si", 0.3824, 0.6291, 0.0405], ["Si", 0.6313, 0.3708, 0.0438], ["Si", 0.8775, 0.1189, 0.043], ["Si", 0.6209, 0.8623, 0.0416], ["Si", 0.872, 0.6231, 0.0378], ["Si", 0.0153, 0.2341, 0.005], ["Si", 0.2288, 0.0375, 0.9994], ["Si", 0.9514, 0.7657, 0.9917], ["Si", 0.2641, 0.4418, 0.9835], ["Si", 0.4982, 0.2798, 0.9994], ["Si", 0.7618, 0.9765, 0.0056], ["Si", 0.5254, 0.7184, 0.9965], ["Si", 0.7306, 0.5061, 0.0019], ["Si", 0.2444, 0.5797, 0.7713], ["O", 0.5435, 0.2314, 0.7976], ["O", 0.3181, 0.1593, 0.9128], ["O", 0.093, 0.3606, 0.595], ["O", 0.4762, 0.8299, 0.5466], ["Si", 0.1281, 0.5954, 0.4644], ["O", 0.5711, 0.0693, 0.9014], ["O", 0.3404, 0.4778, 0.7603], ["Ge", 0.0377, 0.3121, 0.8624], ["O", 0.2496, 0.5897, 0.969], ["Ge", 0.4425, 0.3597, 0.7799], ["O", 0.4931, 0.1109, 0.6299], ["Si", 0.9143, 0.4245, 0.9416], ["O", 0.1961, 0.3312, 0.8614], ["O", 0.3498, 0.7828, 0.6152], ["O", 0.6719, 0.0529, 0.7642], ["O", 0.5382, 0.3818, 0.7364], ["O", 0.2605, 0.7689, 0.6898], ["O", 0.842, 0.6989, 0.447], ["O", 0.6193, 0.6366, 0.4191], ["Ge", 0.1484, 0.9487, 0.8414], ["O", 0.8501, 0.8897, 0.5122], ["Ge", 0.2251, 0.7243, 0.6423], ["Si", 0.6486, 0.1274, 0.937], ["O", 0.2657, 0.7052, 0.5494], ["O", 0.2187, 0.4885, 0.4805], ["O", 0.088, 0.7912, 0.0081], ["O", 0.3622, 0.8861, 0.4208], ["O", 0.8783, 0.8144, 0.5901], ["O", 0.9126, 0.7769, 0.8639], ["O", 0.775, 0.4597, 0.959], ["O", 0.7807, 0.1712, 0.9207], ["O", 0.424, 0.3942, 0.897], ["O", 0.729, 0.8787, 0.4307], ["O", 0.8562, 0.6719, 0.6525], ["Si", 0.1693, 0.7826, 0.523], ["O", 0.993, 0.7315, 0.9443], ["O", 0.4992, 0.4592, 0.8194], ["Si", 0.279, 0.0164, 0.9122], ["O", 0.5025, 0.339, 0.5879], ["O", 0.5938, 0.262, 0.4803], ["O", 0.9012, 0.0281, 0.7347], ["O", 0.2522, 0.0515, 0.8207], ["O", 0.9184, 0.0672, 0.5723], ["O", 0.7661, 0.2748, 0.8492], ["O", 0.6337, 0.0178, 0.5009], ["Ge", 0.0769, 0.4918, 0.6237], ["O", 0.5082, 0.7543, 0.9498], ["O", 0.3081, 0.2589, 0.7815], ["O", 0.1462, 0.9869, 0.892], ["O", 0.1247, 0.0897, 0.4067], ["Si", 0.5431, 0.0874, 0.7875], ["O", 0.897, 0.5345, 0.9027], ["O", 0.0174, 0.9526, 0.8088], ["O", 0.9863, 0.4534, 0.6644], ["O", 0.4525, 0.0964, 0.5467], ["O", 0.791, 0.9987, 0.8584], ["Si", 0.7956, 0.1258, 0.7501], ["O", 0.1917, 0.7965, 0.8418], ["O", 0.2041, 0.6909, 0.4356], ["O", 0.9881, 0.9233, 0.4414], ["O", 0.167, 0.0824, 0.7493], ["Ge", 0.2898, 0.3119, 0.9027], ["O", 0.4651, 0.599, 0.5789], ["O", 0.1832, 0.2771, 0.4439], ["O", 0.1376, 0.612, 0.8906], ["O", 0.2133, 0.3664, 0.9451], ["O", 0.9244, 0.3068, 0.9767], ["Si", 0.2258, 0.3398, 0.4843], ["Ge", 0.5565, 0.9728, 0.5451], ["Ge", 0.696, 0.38, 0.7358], ["O", 0.6577, 0.9634, 0.5838], ["O", 0.1366, 0.6026, 0.7368], ["Ge", 0.8312, 0.8719, 0.8257], ["O", 0.0214, 0.5065, 0.9664], ["O", 0.089, 0.8821, 0.5463], ["O", 0.7471, 0.1465, 0.4407], ["Ge", 0.64, 0.0198, 0.6351], ["O", 0.7334, 0.1798, 0.6191], ["O", 0.1893, 0.5675, 0.8162], ["Si", 0.5203, 0.9624, 0.8725], ["Si", 0.3958, 0.7316, 0.5722], ["O", 0.363, 0.639, 0.8659], ["O", 0.7613, 0.415, 0.782], ["O", 0.4253, 0.6885, 0.4605], ["O", 0.3666, 0.2986, 0.489], ["O", 0.2746, 0.9715, 0.9584], ["O", 0.5867, 0.5889, 0.8916], ["O", 0.8669, 0.1956, 0.7856], ["O", 0.4058, 0.3952, 0.9885], ["Si", 0.8373, 0.3226, 0.8096], ["Ge", 0.1143, 0.6075, 0.9406], ["O", 0.2739, 0.2083, 0.5892], ["O", 0.5165, 0.0715, 0.4367], ["Si", 0.2215, 0.6571, 0.8528], ["Ge", 0.9043, 0.1597, 0.6171], ["Ge", 0.4323, 0.1844, 0.5896], ["O", 0.2553, 0.8518, 0.4899], ["O", 0.7528, 0.4985, 0.7059], ["Ge", 0.8727, 0.6889, 0.9035], ["O", 0.9914, 0.156, 0.86], ["O", 0.1164, 0.1323, 0.9876], ["Ge", 0.9337, 0.919, 0.5555], ["Ge", 0.8333, 0.1451, 0.8721], ["O", 0.6211, 0.6051, 0.9946], ["O", 0.4842, 0.4549, 0.442], ["O", 0.1522, 0.2897, 0.5228], ["Si", 0.9502, 0.7189, 0.618], ["O", 0.8745, 0.3518, 0.4164], ["O", 0.0781, 0.8438, 0.7356], ["O", 0.4171, 0.0529, 0.7628], ["O", 0.7399, 0.7345, 0.9285], ["Si", 0.5991, 0.7237, 0.9118], ["O", 0.2899, 0.7276, 0.7663], ["O", 0.5849, 0.8295, 0.8785], ["O", 0.9953, 0.5965, 0.5938], ["O", 0.9674, 0.3863, 0.8227], ["O", 0.0768, 0.7846, 0.634], ["O", 0.7604, 0.4293, 0.6253], ["Si", 0.6216, 0.1211, 0.4666], ["Ge", 0.8348, 0.514, 0.6623], ["O", 0.3795, 0.9405, 0.8871], ["Si", 0.2054, 0.3203, 0.567], ["O", 0.757, 0.2346, 0.7186], ["Ge", 0.4676, 0.5157, 0.8654], ["Si", 0.1878, 0.7446, 0.7309], ["O", 0.2169, 0.5626, 0.6362], ["Ge", 0.0413, 0.9846, 0.7563], ["O", 0.3019, 0.4327, 0.5605], ["O", 0.0222, 0.5253, 0.4409], ["Si", 0.4938, 0.3703, 0.4822], ["Si", 0.4484, 0.4595, 0.5629], ["Ge", 0.8589, 0.8536, 0.4629], ["O", 0.5371, 0.0011, 0.8271], ["O", 0.9797, 0.3337, 0.9093], ["O", 0.6741, 0.0231, 0.9701], ["O", 0.871, 0.8885, 0.9872], ["O", 0.5162, 0.4585, 0.5199], ["O", 0.5678, 0.2324, 0.9594], ["Ge", 0.6468, 0.3161, 0.6425], ["O", 0.0809, 0.6823, 0.5005], ["Si", 0.2869, 0.1135, 0.7777]]}, "structure_after_r2scan": {"lattice_angstrom": [[10.88, 0.0, 0.0], [0.0, 10.88, 0.0], [0.0, 0.0, 33.717]], "sites_fractional": [["Si", 0.0374, 0.9875, 0.3954], ["Si", 0.2047, 0.2236, 0.401], ["Si", 0.9679, 0.4694, 0.4012], ["Si", 0.3158, 0.8001, 0.4507], ["Si", 0.4611, 0.0092, 0.4038], ["Si", 0.7818, 0.2501, 0.402], ["Si", 0.4729, 0.606, 0.4238], ["Si", 0.7486, 0.7008, 0.4104], ["Si", 0.1176, 0.3755, 0.3616], ["Si", 0.3613, 0.1347, 0.3603], ["Si", 0.1575, 0.8397, 0.3599], ["Si", 0.3514, 0.6556, 0.3638], ["Si", 0.6259, 0.3645, 0.3669], ["Si", 0.8898, 0.1138, 0.3606], ["Si", 0.623, 0.9061, 0.3703], ["Si", 0.8682, 0.6128, 0.3605], ["Si", 0.0003, 0.2497, 0.3206], ["Si", 0.247, 0.9968, 0.3212], ["Si", 0.9993, 0.7461, 0.3231], ["Si", 0.2519, 0.5031, 0.3244], ["Si", 0.5022, 0.2518, 0.3234], ["Si", 0.7502, 0.0026, 0.323], ["Si", 0.5052, 0.7553, 0.326], ["Si", 0.7391, 0.4883, 0.3226], ["Si", 0.125, 0.125, 0.2823], ["Si", 0.375, 0.375, 0.2823], ["Si", 0.125, 0.625, 0.2823], ["Si", 0.375, 0.875, 0.2823], ["Si", 0.625, 0.125, 0.2823], ["Si", 0.875, 0.375, 0.2823], ["Si", 0.625, 0.625, 0.2823], ["Si", 0.875, 0.875, 0.2823], ["Si", 0.0, 0.0, 0.242], ["Si", 0.25, 0.25, 0.242], ["Si", 0.0, 0.5, 0.242], ["Si", 0.25, 0.75, 0.242], ["Si", 0.5, 0.0, 0.242], ["Si", 0.75, 0.25, 0.242], ["Si", 0.5, 0.5, 0.242], ["Si", 0.75, 0.75, 0.242], ["Si", 0.125, 0.375, 0.2017], ["Si", 0.375, 0.125, 0.2017], ["Si", 0.125, 0.875, 0.2017], ["Si", 0.375, 0.625, 0.2017], ["Si", 0.625, 0.375, 0.2017], ["Si", 0.875, 0.125, 0.2017], ["Si", 0.625, 0.875, 0.2017], ["Si", 0.875, 0.625, 0.2017], ["Si", 0.0, 0.25, 0.1613], ["Si", 0.25, 0.0, 0.1613], ["Si", 0.0, 0.75, 0.1613], ["Si", 0.25, 0.5, 0.1613], ["Si", 0.5, 0.25, 0.1613], ["Si", 0.75, 0.0, 0.1613], ["Si", 0.5, 0.75, 0.1613], ["Si", 0.75, 0.5, 0.1613], ["Si", 0.125, 0.125, 0.121], ["Si", 0.375, 0.375, 0.121], ["Si", 0.125, 0.625, 0.121], ["Si", 0.375, 0.875, 0.121], ["Si", 0.625, 0.125, 0.121], ["Si", 0.875, 0.375, 0.121], ["Si", 0.625, 0.625, 0.121], ["Si", 0.875, 0.875, 0.121], ["Si", 0.9997, 0.9978, 0.0816], ["Si", 0.2533, 0.2524, 0.0804], ["Si", 0.0016, 0.5057, 0.078], ["Si", 0.2501, 0.7537, 0.081], ["Si", 0.4958, 0.0031, 0.0788], ["Si", 0.7514, 0.2479, 0.0821], ["Si", 0.4986, 0.5004, 0.0807], ["Si", 0.7494, 0.7471, 0.0811], ["Si", 0.1356, 0.3824, 0.0402], ["Si", 0.3812, 0.1396, 0.0366], ["Si", 0.1434, 0.8934, 0.0412], ["Si", 0.3839, 0.6395, 0.0423], ["Si", 0.6305, 0.3757, 0.0436], ["Si", 0.8749, 0.1236, 0.043], ["Si", 0.6195, 0.8676, 0.042], ["Si", 0.8708, 0.6292, 0.0371], ["Si", 0.0126, 0.2394, 0.0056], ["Si", 0.2265, 0.0456, 0.9994], ["Si", 0.9473, 0.7758, 0.9916], ["Si", 0.2548, 0.4474, 0.9849], ["Si", 0.4928, 0.289, 0.9999], ["Si", 0.7571, 0.9843, 0.0057], ["Si", 0.525, 0.7252, 0.9967], ["Si", 0.7274, 0.5129, 0.0018], ["Si", 0.2379, 0.6026, 0.7724], ["O", 0.5418, 0.2484, 0.7952], ["O", 0.3202, 0.1747, 0.9143], ["O", 0.0946, 0.3969, 0.5943], ["O", 0.4692, 0.8643, 0.5471], ["Si", 0.1297, 0.6101, 0.4633], ["O", 0.567, 0.0827, 0.9017], ["O", 0.3376, 0.5023, 0.7634], ["Ge", 0.0316, 0.3212, 0.8632], ["O", 0.2432, 0.5958, 0.9711], ["Ge", 0.4389, 0.3793, 0.7805], ["O", 0.4955, 0.1453, 0.6313], ["Si", 0.9103, 0.4312, 0.9427], ["O", 0.1901, 0.3397, 0.8621], ["O", 0.3485, 0.8178, 0.6163], ["O", 0.6655, 0.069, 0.7623], ["O", 0.5357, 0.4106, 0.7376], ["O", 0.2595, 0.7969, 0.6914], ["O", 0.8236, 0.7148, 0.4533], ["O", 0.6164, 0.6378, 0.4134], ["Ge", 0.1426, 0.9695, 0.8419], ["O", 0.8406, 0.9103, 0.5105], ["Ge", 0.2245, 0.758, 0.6434], ["Si", 0.6432, 0.1387, 0.938], ["O", 0.261, 0.735, 0.5515], ["O", 0.2212, 0.5025, 0.4777], ["O", 0.0855, 0.8039, 0.0061], ["O", 0.3634, 0.907, 0.4214], ["O", 0.8774, 0.846, 0.5908], ["O", 0.9022, 0.7832, 0.8632], ["O", 0.7699, 0.4641, 0.959], ["O", 0.7769, 0.1791, 0.9223], ["O", 0.4095, 0.4193, 0.8998], ["O", 0.7206, 0.8582, 0.4085], ["O", 0.8572, 0.7033, 0.654], ["Si", 0.1666, 0.8016, 0.5216], ["O", 0.9872, 0.7399, 0.9441], ["O", 0.4958, 0.4673, 0.822], ["Si", 0.2767, 0.0327, 0.9124], ["O", 0.5034, 0.375, 0.5899], ["O", 0.6013, 0.2881, 0.482], ["O", 0.8971, 0.052, 0.7343], ["O", 0.2482, 0.0699, 0.8206], ["O", 0.9129, 0.0944, 0.5679], ["O", 0.7584, 0.2866, 0.8511], ["O", 0.6293, 0.0409, 0.5007], ["Ge", 0.0783, 0.5253, 0.6241], ["O", 0.504, 0.7671, 0.9506], ["O", 0.3055, 0.2782, 0.7812], ["O", 0.1427, 0.0108, 0.8922], ["O", 0.1272, 0.0983, 0.4098], ["Si", 0.5382, 0.1037, 0.7866], ["O", 0.8944, 0.543, 0.9036], ["O", 0.0136, 0.9707, 0.8086], ["O", 0.9909, 0.4865, 0.6657], ["O", 0.458, 0.1332, 0.5482], ["O", 0.7865, 0.0082, 0.8596], ["Si", 0.7885, 0.1456, 0.7499], ["O", 0.1791, 0.8153, 0.8451], ["O", 0.2058, 0.7068, 0.4353], ["O", 0.9782, 0.9333, 0.4378], ["O", 0.1611, 0.1035, 0.7497], ["Ge", 0.2828, 0.3253, 0.9039], ["O", 0.4654, 0.6344, 0.5792], ["O", 0.2049, 0.2823, 0.4453], ["O", 0.138, 0.6215, 0.8922], ["O", 0.2036, 0.3729, 0.9464], ["O", 0.9216, 0.3134, 0.9776], ["Si", 0.2342, 0.3555, 0.485], ["Ge", 0.554, 0.0039, 0.5461], ["Ge", 0.6935, 0.404, 0.7377], ["O", 0.6552, 0.9925, 0.5847], ["O", 0.1355, 0.6255, 0.7362], ["Ge", 0.8225, 0.8821, 0.8261], ["O", 0.0153, 0.515, 0.9676], ["O", 0.0809, 0.9038, 0.542], ["O", 0.7413, 0.1582, 0.4394], ["Ge", 0.6415, 0.0529, 0.6358], ["O", 0.7365, 0.2126, 0.6172], ["O", 0.1759, 0.5894, 0.8163], ["Si", 0.5162, 0.9781, 0.872], ["Si", 0.392, 0.7651, 0.5732], ["O", 0.3572, 0.659, 0.8633], ["O", 0.7555, 0.4339, 0.7846], ["O", 0.4311, 0.7074, 0.4577], ["O", 0.3742, 0.3217, 0.4953], ["O", 0.2725, 0.9825, 0.958], ["O", 0.5784, 0.6052, 0.8917], ["O", 0.8556, 0.2116, 0.7869], ["O", 0.398, 0.4036, 0.99], ["Si", 0.8285, 0.3374, 0.8117], ["Ge", 0.1086, 0.6161, 0.9418], ["O", 0.2776, 0.2455, 0.5911], ["O", 0.5066, 0.1015, 0.4388], ["Si", 0.2126, 0.6751, 0.8535], ["Ge", 0.906, 0.1965, 0.6107], ["Ge", 0.4359, 0.221, 0.5911], ["O", 0.256, 0.8665, 0.4888], ["O", 0.7575, 0.5222, 0.7085], ["Ge", 0.8662, 0.6966, 0.9037], ["O", 0.9837, 0.1661, 0.8599], ["O", 0.1132, 0.1389, 0.9877], ["Ge", 0.9287, 0.9438, 0.5536], ["Ge", 0.8264, 0.1555, 0.8731], ["O", 0.6164, 0.6094, 0.9934], ["O", 0.4779, 0.4714, 0.4446], ["O", 0.1555, 0.3152, 0.5238], ["Si", 0.9498, 0.7513, 0.6191], ["O", 0.8759, 0.3603, 0.4177], ["O", 0.072, 0.8656, 0.7355], ["O", 0.411, 0.0697, 0.7626], ["O", 0.7347, 0.7446, 0.929], ["Si", 0.5937, 0.7388, 0.9121], ["O", 0.2823, 0.7512, 0.7683], ["O", 0.5804, 0.8455, 0.8791], ["O", 0.9945, 0.6296, 0.5946], ["O", 0.9602, 0.3982, 0.8243], ["O", 0.0761, 0.8182, 0.6348], ["O", 0.7664, 0.4626, 0.627], ["Si", 0.6183, 0.1474, 0.4671], ["Ge", 0.8391, 0.5452, 0.665], ["O", 0.3746, 0.9573, 0.886], ["Si", 0.2086, 0.3545, 0.5673], ["O", 0.7521, 0.2587, 0.7196], ["Ge", 0.4578, 0.5331, 0.8662], ["Si", 0.1842, 0.7688, 0.7318], ["O", 0.2177, 0.5971, 0.6361], ["Ge", 0.0354, 0.0058, 0.7567], ["O", 0.3044, 0.4672, 0.5601], ["O", 0.02, 0.5443, 0.4398], ["Si", 0.4987, 0.3944, 0.4852], ["Si", 0.4508, 0.494, 0.5637], ["Ge", 0.8529, 0.8716, 0.4616], ["O", 0.5344, 0.0197, 0.8269], ["O", 0.9745, 0.3409, 0.9102], ["O", 0.6655, 0.035, 0.9717], ["O", 0.8645, 0.8969, 0.9863], ["O", 0.5236, 0.4878, 0.5216], ["O", 0.5615, 0.245, 0.9594], ["Ge", 0.656, 0.3472, 0.6436], ["O", 0.0832, 0.6954, 0.5], ["Si", 0.2822, 0.1328, 0.7777]]}, "definitions": "The barrier for holes is the channel's valence edge less the insulator's, and that for electrons is the insulator's conduction edge less the channel's. By our own rule, the glass's valence edge passes over one filled level for every 20 anions, which in oxides usually puts it 0.2 to 0.7 eV under the highest, and with nitrogen can put it further. Its conduction edge passes over up to as many empty levels that are spread over fewer than ten atoms.", "notes_on_the_results": {"why_null": "Most of this design's stacks have no gap, so charge can cross their interfaces and pin the line-up. The mean barriers are left null, as are those of each stack with no gap."}, "run_times": ["r²SCAN and HSE06 on the channel's crystal in our DFT code (8 atoms): 26 s on 16 vCPUs (Intel Xeon).", "melt, quench and vibrations of the glass with PET-MAD, 6 runs (114 atoms): 1,034 to 2,218 s each on 4 vCPUs (AMD EPYC, Intel Xeon).", "r²SCAN relaxation of the glass in our DFT code, 6 runs (114 atoms): 96 to 491 s each on 16 vCPUs (AMD EPYC).", "levels of the glass in our DFT code, once with HSE06 and twice with dielectric-dependent PBE0, 6 runs (114 atoms): 272 to 315 s each on 16 vCPUs (AMD EPYC).", "melt and quench of the insulator on the channel with PET-MAD, 10 runs (230 atoms): 519 to 1,600 s each on 16 vCPUs (AMD EPYC, Intel Xeon).", "r²SCAN relaxation of the stack in our DFT code, 10 runs (230 atoms): 78 to 550 s each on 16 vCPUs (AMD EPYC, Intel Xeon)."]}